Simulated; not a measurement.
{"formula": "YCuSe2", "space_group": "P3m1", "property": "band gap under pressure", "method": {"name": "r²SCAN, from cells of slightly less and more volume with the shape and atoms relaxed, at 0 K", "program": "dft", "known_error": "In our tests of r²SCAN on nine mostly stiff crystals without moments, the gap's dE/d ln V was on average 1.0 eV from the measured one and its dE/dP 7 meV per GPa, though a soft crystal's error per GPa can be many times that."}, "notes": ["The remaining notes are on the crystal's structure and ground state.", "r²SCAN puts Cu's and Ag's filled d levels too high, so such a compound's gap is typically 0.6 to 1.1 eV too narrow, and can close."], "caution": "The crystal's structure or ground state is in some doubt; see the notes after the results.", "structure": {"cell": {"a": 4.08, "c": 6.404}, "sites": [["Y", "1a", 0, 0, 0], ["Cu", "1b", "1/3", "2/3", 0.3844], ["Se", "1b", "1/3", "2/3", 0.7628], ["Se", "1c", "2/3", "1/3", 0.2737]], "relaxed_in": "r²SCAN", "starting_structure": "a calculated one from the Materials Project"}, "values": {"gap_slope_with_pressure_meV_per_GPa": -30.3, "gap_slope_with_log_volume_eV": 2.05, "least_direct_gap_slope_with_log_volume_eV": -2.39, "hydrostatic_bulk_modulus_GPa": 67.9}, "ground_state": {"method": "r²SCAN", "program": "dft", "energy_above_hull_meV_per_atom": 12, "band_gap_eV": 1.36, "magnetic_order": "none"}, "notes_on_the_results": {"notes": ["With 2% less and more volume (steps of 0.02 in ln V), and the shape and atoms relaxed, the pressure changes by +1.42 and −1.29 GPa, which is a bulk modulus of 67.9 GPa. Each 1% of volume changes a by 0.33% and c by 0.35%.", "The r²SCAN gap changes by −42 meV when squeezed and by +40 meV when stretched, so dE/d ln V is 2.05 eV and dE/dP is −30.3 meV per GPa.", "The least direct gap changes by +48 meV when squeezed and by −48 meV when stretched, so its dE/d ln V is −2.39 eV and its dE/dP is 35.2 meV per GPa.", "The remaining notes are on the crystal's structure and ground state.", "Another structure of this formula, one built by analogy with a form of CuScSe₂, in space group C2/m, lies 9 meV per atom below the crystal."]}, "run_times": {"this_property": ["r²SCAN relaxation in a fixed cell, 5 runs (4 atoms, 450 k-points): from 14 s to 20 s (both of those: 3 steps) on 4 vCPUs, summing to 89 s.", "r²SCAN single point with band energies, 3 runs (4 atoms, 144 k-points, bands at 47 k-points): 9 s each on 4 vCPUs (AMD EPYC), summing to 27 s.", "Together these used 7.7 vCPU-minutes."]}}